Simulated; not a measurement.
{"formula": "LaPtAg2", "space_group": "Cmcm", "property": "relaxed structure and formation energy", "method": {"name": "r²SCAN", "program": "our DFT code", "known_error": "On alloys and other crystals with few anions or none in our tests, it missed measured formation enthalpies by 0.05 eV per atom and volumes by 1.5% on average. Its competing phases and elements may have used any of our builds. Put on one zero, their energies agreed within 0.13 meV per atom in nine of ten, but about one magnetic run in fifty ended in another state."}, "notes": ["A learned potential took the relaxation's first steps, and DFT finished it. No distortion of lower symmetry was looked for, except any that an order of spins or orbitals brings, so the crystal may be unstable against one.", "The values with spin–orbit coupling rest on a further run, with no atom moved. All the others leave it out. In our tests on six compounds, our DFT code and VASP differed by 0.01 eV per atom on average in the coupling's effect on the formation energy.", "The hull is built from a list of measured and predicted phases of these elements, in the same method. Most of those were relaxed by a learned potential and then loosely by DFT, which in a few left the potential's cell as it was.", "In our tests the cohesive energies of 22 transition metals missed by 0.4 eV per atom on average, and a compound carries its elements' errors in proportion.", "The states at the Fermi level are averaged over about 0.1 eV.", "The formation energy is relative to double hcp La, fcc Pt and fcc Ag.", "Our list of phases has no other structure of this formula, so none was compared."], "structure": {"cell": {"a": 4.465, "b": 9.999, "c": 7.792}, "sites": [["La", "4c", 0, 0.0768, 0.25], ["Pt", "4c", 0, 0.786, 0.25], ["Ag", "8f", 0, 0.3656, 0.0557]], "relaxed_in": "r²SCAN", "before_relaxation": {"source": "a calculated one from the Alexandria database", "space_group": "Cmcm", "cell": {"a": 4.399, "b": 9.965, "c": 8.138}, "sites": [["La", "4c", 0, 0.0688, 0.25], ["Pt", "4c", 0, 0.7772, 0.25], ["Ag", "8f", 0, 0.3616, 0.0538]]}}, "values": {"formation_energy_eV_per_atom": -0.562, "energy_above_hull_meV_per_atom": 77, "cohesive_energy_eV_per_atom": 4.4, "band_gap_eV": 0.0, "states_at_fermi_level_per_eV_per_atom": 0.37, "unenhanced_sommerfeld_coefficient_mJ_per_K2_per_mol_of_atoms": 0.88, "density_g_per_cm3": 10.5, "volume_Å3_per_atom": 21.74, "magnetic_order": "none", "formation_energy_with_spin_orbit_eV_per_atom": -0.539, "band_gap_with_spin_orbit_eV": 0.0, "states_at_fermi_level_with_spin_orbit_per_eV_per_atom": 0.4, "dimensions_of_bonding": 3, "is_polar": false, "nearest_neighbours_Å": {"Pt–Ag": 2.81, "La–Pt": 2.91}, "neighbours": {"La": "3 Pt (1 at 2.91 and 2 at 3.06 Å) and 10 Ag (2 at 3.26, 4 at 3.31 and 4 at 3.43 Å)", "Pt": "6 Ag (4 at 2.81 and 2 at 2.82 Å) and 3 La (1 at 2.91 and 2 at 3.06 Å)", "Ag": "3 Pt (2 at 2.81 and 1 at 2.82 Å), 4 Ag (1 at 2.83, 1 at 3.03 and 2 at 3.33 Å) and 5 La (1 at 3.26, 2 at 3.31 and 2 at 3.43 Å)"}, "lowest_mixture_of_other_formulas": [{"formula": "LaPtAg", "space_group": "Pnma", "share_of_atoms": 0.75, "formation_energy_eV_per_atom": -0.851, "structure_is_by_analogy": true}, {"formula": "Ag", "share_of_atoms": 0.25}], "energy_above_that_mixture_meV_per_atom": 77}, "notes_on_the_results": {"notes": ["No lower state came from starting with parallel or opposed spins."]}, "run_times": {"relaxation_and_ground_state": ["The learned potential PET-MAD, first guess at the structure, which DFT may not use (8 atoms): 20 s on 4 vCPUs (AMD EPYC).", "Our DFT code, r²SCAN single point, 8 runs (8 atoms): from 9 s (256 k-points, light settings) to 21 s (240 k-points, spin-polarised, light settings) on 4 vCPUs (AMD EPYC), summing to 2.0 min.", "Our DFT code, r²SCAN single point, 4 runs (16 atoms, spin-polarised, light settings): from 12 s (120 k-points) to 19 s (128 k-points) on 16 vCPUs, summing to 63 s.", "Our DFT code, r²SCAN relaxation (8 atoms, 240 k-points, 7 steps): 26 s on 16 vCPUs (Intel Xeon).", "Our DFT code, r²SCAN single point with band energies (8 atoms, 240 k-points, bands at 244 k-points): 13 s on 16 vCPUs (Intel Xeon).", "Our DFT code, r²SCAN single point with density of states (8 atoms, 108 k-points, 864-point k-mesh for the density of states): 20 s on 4 vCPUs (AMD EPYC).", "Our DFT code, r²SCAN+SOC single point with density of states (8 atoms, 108 k-points, 864-point k-mesh for the density of states): 20 s on 16 vCPUs (AMD EPYC).", "Together these used 43 vCPU-minutes."]}}